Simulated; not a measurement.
{"series": "the reactions of one O vacancy (at O137, a vacancy of O) in a stack of Al₂O₃ on cation-terminated In₀.₅Ga₀.₅As(001), by the reagent", "what_changes": "the reagent", "about": "These values are gathered from the members' own records, and the series may have further members that aren't given here. A pair of members is compared in the methods that have both. The methods disagree on it if two put it in opposite orders, each by more than any stated margin, and it's otherwise too close to tell if one is within that margin. Signs are counted likewise. A percentage is null where the mean size is within the margin. Agreement between methods doesn't show that they're right.", "quantities": [{"quantity": "the barrier from the start, in eV", "methods_and_checks": [{"for": ["H that leaves", "a proton that strips its H"], "about": "Plane-wave PAW DFT, with waves that fade out about a cutoff of 510 eV and end at 561, the one k-point (¼, ¼, ¼) and 0.01 eV of Gaussian smearing. A learned potential proposed each route, and r²SCAN and HSE06 each relaxed its ends and its elastic band, unless a member's note says otherwise. The other hybrids are single points on HSE06's path, and the other functionals on r²SCAN's. Each member has its own lowest route, so the partner atoms can differ, as well as what the series changes. A route has a start and an end. Each is this route's own local minimum, with the reactants or the products side by side, and their lowest form can lie well under it. Against 10 measured activation energies of H₂'s reaction with dangling bonds and of the H's loss, with zero-point terms, HSE06 was 0.35 eV off on average (16% of their size). That missed our marks, but beat predicting no change between like cases. The others' mean misses were: HISS 0.36 eV (17%), r²SCAN 0.39 eV (18%). At the Si and Ge of a channel, its barriers counted from H₂ in the gas were on average 0.33 eV too low (21%), and its energies to free an H atom 0.48 eV too high (18%). Some of the measured barriers count from H₂ dissolved in the oxide, which could move that first error by 0.1 eV (6%) either way. Those are all in Si, SiGe, SiC or SiO₂, and no other material's, passivant's or step's energy was checked. On Al₂O₃ on cation-terminated In₀.₅Ga₀.₅As(001): The disorder of so small a cell leaves a built-in field of about 0.5 V/nm in the film, in HSE06, which shifts its levels with depth."}, {"for": ["H₂"], "about": "Plane-wave PAW DFT, with waves that fade out about a cutoff of 510 eV and end at 561, the one k-point (¼, ¼, ¼) and 0.01 eV of Gaussian smearing. A learned potential proposed each route, and r²SCAN and HSE06 each relaxed its ends and its elastic band, unless a member's note says otherwise. The other hybrids are single points on HSE06's path, and the other functionals on r²SCAN's. Each member has its own lowest route, so the partner atoms can differ, as well as what the series changes. A route has a start and an end. Each is this route's own local minimum, with the reactants or the products side by side, and their lowest form can lie well under it. A site alone was relaxed once from the clean stack's structure, with no search for lower forms. Against 10 measured activation energies of H₂'s reaction with dangling bonds and of the H's loss, with zero-point terms, HSE06 was 0.35 eV off on average (16% of their size). That missed our marks, but beat predicting no change between like cases. The others' mean misses were: HISS 0.36 eV (17%), r²SCAN 0.39 eV (18%). At the Si and Ge of a channel, its barriers counted from H₂ in the gas were on average 0.33 eV too low (21%), and its energies to free an H atom 0.48 eV too high (18%). Some of the measured barriers count from H₂ dissolved in the oxide, which could move that first error by 0.1 eV (6%) either way. Those are all in Si, SiGe, SiC or SiO₂, and no other material's, passivant's or step's energy was checked. On Al₂O₃ on cation-terminated In₀.₅Ga₀.₅As(001): The disorder of so small a cell leaves a built-in field of about 0.5 V/nm in the film, in HSE06, which shifts its levels with depth."}], "members": [{"member": "H that leaves", "note": "The step is H in the O vacancy → the vacancy + H on a nearby anion, in a cell of charge +1.", "HSE06": 2.42, "HISS": 2.69, "r²SCAN": 2.48}, {"member": "H₂", "note": "The step is the O vacancy + H₂ → 2 H on its cations.", "HSE06": 0.38, "HISS": 0.43, "r²SCAN": 0.3, "r²SCAN+rVV10": 0.31, "RPBE": 0.34}, {"member": "a proton that strips its H", "note": "The step is H in the O vacancy + H on a nearby anion → the vacancy + H₂, in a cell of charge +2.", "HSE06": 0.73, "HISS": 0.9, "r²SCAN": 0.6}], "agreement": {"margin": 0.05, "all methods": {"on_each_member's_sign": {"agree": 3, "disagree": 0}, "on_each_pair's_order": {"agree": 3, "disagree": 0}}, "HISS against HSE06": {"on_each_member's_sign": {"agree": 3, "disagree": 0}, "on_each_pair's_order": {"agree": 3, "disagree": 0}, "mean_difference": 0.163, "mean_absolute_difference_as_percent_of_the_mean_size": 13.9, "mean_absolute_difference_in_changes_between_members_as_percent_of_their_mean_size": 10.8}, "r²SCAN against HSE06": {"on_each_member's_sign": {"agree": 3, "disagree": 0}, "on_each_pair's_order": {"agree": 3, "disagree": 0}, "mean_difference": -0.05, "mean_absolute_difference_as_percent_of_the_mean_size": 7.6, "mean_absolute_difference_in_changes_between_members_as_percent_of_their_mean_size": 9.3}}}, {"quantity": "the reverse barrier, in eV", "methods_and_checks": [{"for": ["H that leaves", "a proton that strips its H"], "about": "Plane-wave PAW DFT, with waves that fade out about a cutoff of 510 eV and end at 561, the one k-point (¼, ¼, ¼) and 0.01 eV of Gaussian smearing. A learned potential proposed each route, and r²SCAN and HSE06 each relaxed its ends and its elastic band, unless a member's note says otherwise. The other hybrids are single points on HSE06's path, and the other functionals on r²SCAN's. Each member has its own lowest route, so the partner atoms can differ, as well as what the series changes. A route has a start and an end. Each is this route's own local minimum, with the reactants or the products side by side, and their lowest form can lie well under it. Against 10 measured activation energies of H₂'s reaction with dangling bonds and of the H's loss, with zero-point terms, HSE06 was 0.35 eV off on average (16% of their size). That missed our marks, but beat predicting no change between like cases. The others' mean misses were: HISS 0.36 eV (17%), r²SCAN 0.39 eV (18%). At the Si and Ge of a channel, its barriers counted from H₂ in the gas were on average 0.33 eV too low (21%), and its energies to free an H atom 0.48 eV too high (18%). Some of the measured barriers count from H₂ dissolved in the oxide, which could move that first error by 0.1 eV (6%) either way. Those are all in Si, SiGe, SiC or SiO₂, and no other material's, passivant's or step's energy was checked. On Al₂O₃ on cation-terminated In₀.₅Ga₀.₅As(001): The disorder of so small a cell leaves a built-in field of about 0.5 V/nm in the film, in HSE06, which shifts its levels with depth."}, {"for": ["H₂"], "about": "Plane-wave PAW DFT, with waves that fade out about a cutoff of 510 eV and end at 561, the one k-point (¼, ¼, ¼) and 0.01 eV of Gaussian smearing. A learned potential proposed each route, and r²SCAN and HSE06 each relaxed its ends and its elastic band, unless a member's note says otherwise. The other hybrids are single points on HSE06's path, and the other functionals on r²SCAN's. Each member has its own lowest route, so the partner atoms can differ, as well as what the series changes. A route has a start and an end. Each is this route's own local minimum, with the reactants or the products side by side, and their lowest form can lie well under it. A site alone was relaxed once from the clean stack's structure, with no search for lower forms. Against 10 measured activation energies of H₂'s reaction with dangling bonds and of the H's loss, with zero-point terms, HSE06 was 0.35 eV off on average (16% of their size). That missed our marks, but beat predicting no change between like cases. The others' mean misses were: HISS 0.36 eV (17%), r²SCAN 0.39 eV (18%). At the Si and Ge of a channel, its barriers counted from H₂ in the gas were on average 0.33 eV too low (21%), and its energies to free an H atom 0.48 eV too high (18%). Some of the measured barriers count from H₂ dissolved in the oxide, which could move that first error by 0.1 eV (6%) either way. Those are all in Si, SiGe, SiC or SiO₂, and no other material's, passivant's or step's energy was checked. On Al₂O₃ on cation-terminated In₀.₅Ga₀.₅As(001): The disorder of so small a cell leaves a built-in field of about 0.5 V/nm in the film, in HSE06, which shifts its levels with depth."}], "members": [{"member": "H that leaves", "note": "The step is H in the O vacancy → the vacancy + H on a nearby anion, in a cell of charge +1.", "HSE06": 0.93, "HISS": 1.0, "r²SCAN": 0.81}, {"member": "H₂", "note": "The step is the O vacancy + H₂ → 2 H on its cations.", "HSE06": 1.7, "HISS": 1.94, "r²SCAN": 1.7, "r²SCAN+rVV10": 1.67, "RPBE": 1.44}, {"member": "a proton that strips its H", "note": "The step is H in the O vacancy + H on a nearby anion → the vacancy + H₂, in a cell of charge +2.", "HSE06": 0.32, "HISS": 0.39, "r²SCAN": 0.32}], "agreement": {"margin": 0.05, "all methods": {"on_each_member's_sign": {"agree": 3, "disagree": 0}, "on_each_pair's_order": {"agree": 3, "disagree": 0}}, "HISS against HSE06": {"on_each_member's_sign": {"agree": 3, "disagree": 0}, "on_each_pair's_order": {"agree": 3, "disagree": 0}, "mean_difference": 0.127, "mean_absolute_difference_as_percent_of_the_mean_size": 12.9, "mean_absolute_difference_in_changes_between_members_as_percent_of_their_mean_size": 12.3}, "r²SCAN against HSE06": {"on_each_member's_sign": {"agree": 3, "disagree": 0}, "on_each_pair's_order": {"agree": 3, "disagree": 0}, "mean_difference": -0.04, "mean_absolute_difference_as_percent_of_the_mean_size": 4.1, "mean_absolute_difference_in_changes_between_members_as_percent_of_their_mean_size": 8.7}}}, {"quantity": "the reaction energy, in eV", "methods_and_checks": [{"for": ["H that leaves", "a proton that strips its H"], "about": "Plane-wave PAW DFT, with waves that fade out about a cutoff of 510 eV and end at 561, the one k-point (¼, ¼, ¼) and 0.01 eV of Gaussian smearing. A learned potential proposed each route, and r²SCAN and HSE06 each relaxed its ends and its elastic band, unless a member's note says otherwise. The other hybrids are single points on HSE06's path, and the other functionals on r²SCAN's. Each member has its own lowest route, so the partner atoms can differ, as well as what the series changes. A route has a start and an end. Each is this route's own local minimum, with the reactants or the products side by side, and their lowest form can lie well under it. Against 10 measured activation energies of H₂'s reaction with dangling bonds and of the H's loss, with zero-point terms, HSE06 was 0.35 eV off on average (16% of their size). That missed our marks, but beat predicting no change between like cases. The others' mean misses were: HISS 0.36 eV (17%), r²SCAN 0.39 eV (18%). At the Si and Ge of a channel, its barriers counted from H₂ in the gas were on average 0.33 eV too low (21%), and its energies to free an H atom 0.48 eV too high (18%). Some of the measured barriers count from H₂ dissolved in the oxide, which could move that first error by 0.1 eV (6%) either way. Those are all in Si, SiGe, SiC or SiO₂, and no other material's, passivant's or step's energy was checked. On Al₂O₃ on cation-terminated In₀.₅Ga₀.₅As(001): The disorder of so small a cell leaves a built-in field of about 0.5 V/nm in the film, in HSE06, which shifts its levels with depth."}, {"for": ["H₂"], "about": "Plane-wave PAW DFT, with waves that fade out about a cutoff of 510 eV and end at 561, the one k-point (¼, ¼, ¼) and 0.01 eV of Gaussian smearing. A learned potential proposed each route, and r²SCAN and HSE06 each relaxed its ends and its elastic band, unless a member's note says otherwise. The other hybrids are single points on HSE06's path, and the other functionals on r²SCAN's. Each member has its own lowest route, so the partner atoms can differ, as well as what the series changes. A route has a start and an end. Each is this route's own local minimum, with the reactants or the products side by side, and their lowest form can lie well under it. A site alone was relaxed once from the clean stack's structure, with no search for lower forms. Against 10 measured activation energies of H₂'s reaction with dangling bonds and of the H's loss, with zero-point terms, HSE06 was 0.35 eV off on average (16% of their size). That missed our marks, but beat predicting no change between like cases. The others' mean misses were: HISS 0.36 eV (17%), r²SCAN 0.39 eV (18%). At the Si and Ge of a channel, its barriers counted from H₂ in the gas were on average 0.33 eV too low (21%), and its energies to free an H atom 0.48 eV too high (18%). Some of the measured barriers count from H₂ dissolved in the oxide, which could move that first error by 0.1 eV (6%) either way. Those are all in Si, SiGe, SiC or SiO₂, and no other material's, passivant's or step's energy was checked. On Al₂O₃ on cation-terminated In₀.₅Ga₀.₅As(001): The disorder of so small a cell leaves a built-in field of about 0.5 V/nm in the film, in HSE06, which shifts its levels with depth."}], "members": [{"member": "H that leaves", "note": "The step is H in the O vacancy → the vacancy + H on a nearby anion, in a cell of charge +1.", "HSE06": 1.49, "HISS": 1.69, "r²SCAN": 1.67}, {"member": "H₂", "note": "The step is the O vacancy + H₂ → 2 H on its cations.", "HSE06": -1.32, "HISS": -1.51, "r²SCAN": -1.4, "r²SCAN+rVV10": -1.37, "RPBE": -1.1}, {"member": "a proton that strips its H", "note": "The step is H in the O vacancy + H on a nearby anion → the vacancy + H₂, in a cell of charge +2.", "HSE06": 0.41, "HISS": 0.5, "r²SCAN": 0.28}], "agreement": {"margin": 0.05, "all methods": {"on_each_member's_sign": {"agree": 3, "disagree": 0}, "on_each_pair's_order": {"agree": 3, "disagree": 0}}, "HISS against HSE06": {"on_each_member's_sign": {"agree": 3, "disagree": 0}, "on_each_pair's_order": {"agree": 3, "disagree": 0}, "mean_difference": 0.0333, "mean_absolute_difference_as_percent_of_the_mean_size": 14.9, "mean_absolute_difference_in_changes_between_members_as_percent_of_their_mean_size": 13.9}, "r²SCAN against HSE06": {"on_each_member's_sign": {"agree": 3, "disagree": 0}, "on_each_pair's_order": {"agree": 3, "disagree": 0}, "mean_difference": -0.01, "mean_absolute_difference_as_percent_of_the_mean_size": 12.1, "mean_absolute_difference_in_changes_between_members_as_percent_of_their_mean_size": 11.0}}}]}